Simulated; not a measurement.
{"formula": "BaCoZnGa2", "space_group": "P4/mmm", "property": "optical response and colour of a metal", "method": {"name": "r²SCAN", "program": "dft", "known_error": "In our tests on 21 metals, its reflectance near 633 nm missed the measured one by 4 percentage points in the median, but by 19 to 28 in copper, TiN and AuAl₂, and in an earlier test by 38 in VN."}, "notes": ["The spectrum is that of independent particles, without local fields or spin–orbit coupling. The free electrons' damping isn't calculated, but taken as 0.1 eV. The transitions between bands are smeared by 0.1 eV, and their lifetimes, which would smooth peaks and dips, are left out.", "A reflectance is a flat surface's at normal incidence, and the colour is that of its mirror reflection in daylight. They and ε are means over polarisations. The film is free-standing and has that mean ε, and the sunlight is AM1.5G. The sphere is far smaller than the wavelength, and a value for a range is a mean over photon energy.", "These are the figures of the magnetic order that is given, and can change much with that order. The plasma energy and colour can be far off if the moments are false.", "The lowest plasmon is taken as the first energy at which ε₁ rises through zero with an ε₂ under 2, or under 5 if that zero is sharp. The strongest peak of energy loss can lie far higher. Over 8 eV ε₁ often grazes zero, so the plasmon can be many eV wide, and another zero could have counted. Its energy hasn't been tested against measurement.", "The remaining notes are on the crystal's structure and ground state.", "r²SCAN puts the magnetic metals Cr, Fe and Co too low in energy beside many of their compounds, so one that has been made can seem unstable, most of all where that element is among its competing phases.", "r²SCAN can give a metal moments that are too large, or that the real one lacks, and can choose the wrong order."], "values": {"unscreened_plasma_energy_of_free_electrons_eV": 2.47, "least_unscreened_plasma_energy_over_polarisations_eV": 2.29, "polarisation_of_plasmon_and_onset": "across c", "lowest_plasmon_eV": 12.25, "interband_onset_eV": null, "reflectance_percent": {"450 nm": 52, "550 nm": 53, "633 nm": 52, "650 nm": 52}, "permittivity_at_633_nm": {"ε1": 13, "ε2": 24}, "interband_ε2": {"0.5 eV": 12, "0.75 eV": 9.8, "1 eV": 9.6, "1.25 eV": 14, "1.5 eV": 17, "2 eV": 25, "3 eV": 19, "5 eV": 6.2}, "colour_CIELAB": {"L*": 78, "a*": 0, "b*": 1, "C*": 1}, "sunlight_absorbed_by_an_opaque_piece_percent": 51, "daylight_through_a_10_nm_film_percent": 19, "width_of_hyperbolic_range_eV": 0.0, "absorption_of_a_small_sphere_in_water_um2_per_um3": {"400 to 700 nm": 11, "700 to 1350 nm": 3.0}, "mean_interband_ε2_from_800_to_2500_nm": 12}, "structure": {"cell": {"a": 4.645, "c": 4.803}, "sites": [["Ba", "1a", 0, 0, 0], ["Co", "1d", 0.5, 0.5, 0.5], ["Zn", "1c", 0.5, 0.5, 0], ["Ga", "2e", 0, 0.5, 0.5]], "relaxed_in": "r²SCAN", "starting_structure": "a calculated one from the Alexandria database"}, "ground_state": {"method": "r²SCAN", "program": "dft", "energy_above_hull_meV_per_atom": 89, "magnetic_order": "ferromagnetic"}, "notes_on_the_results": {"notes": ["The free electrons' plasma energy is 2.47 eV (2.6 across c and 2.3 along c). The plasmon is given for light polarised across c, where the crystal conducts best. That polarisation's ε₁ first rises through zero at 0.54 eV, but with an ε₂ of 16 that is too damped to count as a plasmon. The lowest zero that is sharp, or has little loss, is the plasmon at 12.25 eV.", "Up to 8 eV, the mean ε₂ of the transitions between bands has a local peak of 25 at 2.0 eV. For light polarised across c, the ε₂ of the transitions between bands is already over 1 at 0.3 eV, the lowest energy that is looked at, so no onset is given. A clear window, in which it stays under 1 just above the plasmon, is looked for only where the plasmon lies under 5 eV.", "At 633 nm, depending on the polarisation, it reflects 54% across c and 48% along c, a contrast of 7 points by the unrounded values.", "The absorption of a small sphere of it in water has no strong, clear peak between 0.5 and 5 eV, but rises to 84 μm² per μm³ by 5 eV. The sphere's plasmon needs ε₁ near −3.5 and a small ε₂.", "From 2.77 eV to 3.02 eV, ε₁ is negative for one polarisation and positive for another. But to count as hyperbolic it has to be larger in size than ε₂ in both, and no such range is 0.05 eV wide. Within that stretch it comes nearest at 2.92 eV, where ε is 1.1 + 20i across c and −0.92 + 17i along c."]}, "run_times": {"this_property": ["r²SCAN single point with independent-particle optics (5 atoms, 1,024 k-points, 75 bands, k·p interpolation between the k-points, spin-polarised): 2.1 min on 4 vCPUs (AMD EPYC)."]}}